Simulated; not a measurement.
{"formula": "MnPd6Cu", "space_group": "P4/mmm", "property": "magnetocrystalline anisotropy and orbital moments", "method": {"name": "r²SCAN with spin–orbit coupling, in the projected form, by second variation, summed by tetrahedra", "program": "dft", "known_error": "On 20 ferromagnetic metals in our tests, given their measured structures and orders, it had the measured easy direction for 16 and the anisotropy constant within a factor of two for 10, but another order can reverse its sign. r²SCAN has no unique form for spins that can tilt. On 60 random magnets with small cells, in the DFT code but with smearing, older PAW data and coarser k-meshes, the spin–orbit part in its multicollinear form, which we trust less, differed from the projected form's by a median of 21%, and had the other sign for 6. In the projected form, second variation came within 10% of self-consistent runs for 56 of the 58 of those that had both."}, "notes": ["In the calculated order, spins are parallel out to 5.47 Å, and opposed in 1/3 of the Mn–Mn pairs at 7.74 Å and in half at 8.66 Å. The real crystal's pattern can be another.", "The anisotropy is for 0 K, and includes the dipolar energy. We haven't tested the orbital moments against measurements.", "An element's sites are numbered as they come in the structure.", "The remaining notes are on the crystal's structure and ground state.", "r²SCAN can give a metal moments that are too large, or that the real one lacks, and can choose the wrong order."], "structure": {"cell": {"a": 3.871, "c": 7.746}, "sites": [["Mn", "1a", 0, 0, 0], ["Pd", "1c", 0.5, 0.5, 0], ["Pd", "1d", 0.5, 0.5, 0.5], ["Pd", "4i", 0, 0.5, 0.2534], ["Cu", "1b", 0, 0, 0.5]], "relaxed_in": "r²SCAN", "starting_structure": "a calculated one from the Alexandria database"}, "values": {"anisotropy_constant_MJ_per_m3": -0.18, "anisotropy_energy_meV_per_magnetic_atom": -0.13, "easy_plane_at_right_angles_to": "c", "direction_is_clear_of_the_k_point_error": true, "orbital_moments_μB": {"spins along c": {"Mn": 0.014, "Pd1": 0.017, "Pd3": 0.01}, "spins along a": {"Mn": 0.015, "Pd1": 0.018, "Pd3": 0.012}}}, "ground_state": {"method": "r²SCAN", "program": "dft", "energy_above_hull_meV_per_atom": 15, "magnetic_order": "antiferromagnetic"}, "notes_on_the_results": {"notes": ["Spin–orbit coupling is added to the collinear state by second variation. In r²SCAN the spin moments within atomic spheres are Mn ±4.17, Pd1 ±0.23, Pd3 ±0.14 μB.", "The spins lie in the plane at right angles to c. Along c they cost 0.127 meV per magnetic atom more, so K = −0.176 MJ/m³, to within about 0.022 from the k-points and how they are summed.", "In meV per magnetic atom, the energy along a less that along c is made of +0.026 from spin–orbit coupling in second variation with smearing, −0.013 from removing the smearing and −0.140 from the dipolar fields between the atoms (without a sample's shape). Half the change in each element's spin–orbit energy is Mn −0.031, Pd +0.067, Cu +0.000. That splits what two elements cause together equally between them, and would add up to the first part if second order were exact.", "Orbital moments are means over a site's atoms, projected on orthogonalised (Löwdin) atomic orbitals, in second variation, and positive where parallel to the atom's spin.", "The dipolar part is summed over the spin density of the run without spin–orbit coupling. It leaves out each atom's field on itself, taking an atom to be all the points that lie nearest to it.", "In its projected form, r²SCAN sees the spin density only along the direction that is being tested, so a tilt of the spins away from that direction has no exchange field.", "The finest k-mesh has 1,600 points. The directions' energies are summed on it by tetrahedra, which have no smearing but converge more slowly with the k-mesh. The density, the spin and orbital moments and the elements' shares have a Gaussian smearing of 0.1 eV. The PAW data and the cutoff, of 528 eV, are the defaults of the DFT code."]}, "run_times": {"this_property": ["r²SCAN single point (16 atoms, 200 k-points, spin-polarised): 22 s on 8 vCPUs (Intel Xeon).", "NumPy and SciPy, dipolar sum over the spin density: 5 s on 8 vCPUs (Intel Xeon).", "r²SCAN single point with force-theorem magnetic anisotropy, continued from the converged state (16 atoms, 200 k-points, 1,600-point k-mesh for the non-self-consistent bands, spin-polarised): 3.9 min on 8 vCPUs (Intel Xeon).", "Together these used 35 vCPU-minutes."]}}